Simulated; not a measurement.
{"formula": "Ba3V2N4", "space_group": "Imma", "property": "electric field gradients and quadrupole couplings", "method": {"name": "r²SCAN", "program": "dft", "known_error": "In our tests on 74 crystals, 83 quadrupole couplings of various elements lay typically 10% from the measured ones, and within 25% four times in five, though small ones can be far off."}, "notes": ["The gradients are for atoms at rest. Vzz is the tensor's principal value of largest size. A coupling is the size of eQVzz/h, for the isotope's tabulated quadrupole moment Q (Stone, IAEA, INDC(NDS)-0833, 2021). A site's number counts its element's sites in the structure's order."], "caution": "Some of these results are doubtful; see the notes after them.", "structure": {"cell": {"a": 5.85, "b": 16.234, "c": 7.792}, "sites": [["Ba", "4e", 0, 0.25, 0.0748], ["Ba", "8h", 0, 0.1115, 0.5687], ["V", "8h", 0, 0.0406, 0.1418], ["N", "8g", 0.25, 0.0839, 0.25], ["N", "8h", 0, 0.0748, 0.9154]], "relaxed_in": "r²SCAN", "starting_structure": "a calculated one from the Alexandria database"}, "values": {"sites": {"Ba1": {"Vzz_1e21_V_per_m2": 13.7, "asymmetry": 0.95, "isotope": "137Ba", "quadrupole_coupling_size_MHz": 78.3, "highest_NQR_line_MHz": 44.7}, "Ba2": {"Vzz_1e21_V_per_m2": 15.4, "asymmetry": 0.93, "isotope": "137Ba", "quadrupole_coupling_size_MHz": 87.7, "highest_NQR_line_MHz": 49.7}, "V": {"Vzz_1e21_V_per_m2": -4.9, "asymmetry": 0.85, "Vzz_axis": "at 53° to its shortest bond (to N)", "isotope": "51V", "quadrupole_coupling_size_MHz": 6.17, "highest_NQR_line_MHz": 1.22}, "N1": {"Vzz_1e21_V_per_m2": -2.76, "asymmetry": 0.38, "isotope": "14N", "quadrupole_coupling_size_MHz": 1.37, "highest_NQR_line_MHz": 1.15}, "N2": {"Vzz_1e21_V_per_m2": -1.93, "asymmetry": 0.85, "isotope": "14N", "quadrupole_coupling_size_MHz": 0.954, "highest_NQR_line_MHz": 0.919}}}, "ground_state": {"method": "r²SCAN", "program": "dft", "energy_above_hull_meV_per_atom": 94, "magnetic_order": "none"}, "notes_on_the_results": {"notes": ["By Löwdin's projections, V's d orbitals hold 3.61 electrons, and dxy + dx²−y² − (dxz + dyz)/2 − dz² is −0.01, with z along the axis of Vzz. These counts move charge from anions to cations, so they compare only between sites with like neighbours, and to about 0.03 electron. A positive imbalance makes Vzz more positive, but uneven p orbitals, which aren't counted, often outweigh it.", "At Ba1, Ba2, N1 and N2, a coarser mesh of k-points may change the gradient by up to a quarter, or by 0.04 × 10²¹ V/m² where it is small.", "Where the asymmetry is near 1, Vzz's sign and axis say little.", "The remaining notes are on the crystal's structure and ground state.", "Learned potentials relaxed some other structures of this formula and put them higher, and DFT didn't calculate them, so one may still be lower."]}, "run_times": {"this_property": ["r²SCAN single point with electric field gradients, 2 runs (18 atoms): 12 s (243 k-points) and 26 s (540 k-points) on 16 vCPUs.", "r²SCAN single point (18 atoms, 243 k-points): 17 s on 16 vCPUs (AMD EPYC).", "Together these used 15 vCPU-minutes."]}}